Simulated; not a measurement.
{"formula": "Zr3Co2", "space_group": "C2/m", "property": "magnetic ordering temperature, exchange couplings and magnons", "method": {"name": "r²SCAN linear response, with a classical Monte Carlo", "program": "The DFT code and UppASD 6.0.2"}, "notes": ["The spins are turned slightly, with all the electrons free to relax, and the energy is mapped on E = −Σ J e·e over pairs of unit vectors, so a positive J favours parallel spins.", "The model leaves out anisotropy, which can hold a collinear order against a small gain.", "The Curie–Weiss temperature is much rougher than an ordering temperature, and can have the wrong sign where couplings compete.", "A coupling's neighbours are the number of such pairs that an atom of its first site has, on average.", "An element's sites are numbered as they come in the structure.", "The remaining notes are on the crystal's structure and ground state.", "r²SCAN puts the magnetic metals Cr, Fe and Co too low in energy beside many of their compounds, so one that has been made can seem unstable, most of all where that element is among its competing phases.", "r²SCAN can give a metal moments that are too large, or that the real one lacks, and can choose the wrong order."], "caution": "Some of these results are doubtful; see the notes after them.", "structure": {"cell": {"a": 12.945, "b": 3.217, "c": 9.011, "beta": 106.92}, "sites": [["Zr", "4i", 0.0953, 0, 0.1689], ["Zr", "4i", 0.3526, 0, 0.1209], ["Zr", "4i", 0.3662, 0, 0.4973], ["Co", "4i", 0.029, 0, 0.6573], ["Co", "4i", 0.247, 0, 0.7329]], "relaxed_in": "r²SCAN", "starting_structure": "a calculated one, made by putting other elements into a structure from the Materials Project or the Crystallography Open Database and relaxing it with the learned potential PET-OMat"}, "values": {"curie_temperature_K": null, "mean_field_temperature_K": null, "curie_weiss_temperature_K": 135, "model_keeps_the_order": false, "magnon_bandwidth_meV": null, "mean_spins_with_what_they_induce_μB": {"Co1": 0.69, "Co2": 0.74}, "chief_couplings": [{"pair": "Co1–Co2", "distance_Å": 2.7, "neighbours": 1, "spins": "opposed", "J_meV": 2.1}, {"pair": "Co1–Co2", "distance_Å": 4.2, "neighbours": 2, "spins": "opposed", "J_meV": -3.0}, {"pair": "Co1–Co2", "distance_Å": 4.22, "neighbours": 2, "spins": "opposed", "J_meV": -3.4}, {"pair": "Co1–Co2", "distance_Å": 4.22, "neighbours": 1, "spins": "opposed", "J_meV": 0.7}, {"pair": "Co1–Co2", "distance_Å": 5.31, "neighbours": 2, "spins": "opposed", "J_meV": -3.8}, {"pair": "Co1–Co1", "distance_Å": 2.71, "neighbours": 1, "spins": "parallel", "J_meV": -0.12}, {"pair": "Co1–Co1", "distance_Å": 3.22, "neighbours": 2, "spins": "parallel", "J_meV": 20.2}, {"pair": "Co1–Co1", "distance_Å": 6.43, "neighbours": 1, "spins": "parallel", "J_meV": 11.2}, {"pair": "Co1–Co1", "distance_Å": 6.43, "neighbours": 2, "spins": "parallel", "J_meV": 7.5}, {"pair": "Co2–Co2", "distance_Å": 3.22, "neighbours": 2, "spins": "parallel", "J_meV": 15.1}, {"pair": "Co2–Co2", "distance_Å": 6.43, "neighbours": 2, "spins": "parallel", "J_meV": 8.1}]}, "ground_state": {"method": "r²SCAN", "program": "dft", "energy_above_hull_meV_per_atom": 63, "magnetic_order": "ferrimagnetic", "kind_of_order_is_decided_in_this_method": false}, "notes_on_the_results": {"notes": ["In this calculation it is a metal. The moments on Zr1 (0.13 μB) and Zr2 (0.17 μB) count as induced, and not as spins. Induced moments are by Hirshfeld's partitioning. The spins of Co2 are given the atoms' own moments, by Hirshfeld's partitioning, since the DFT code's figure for the moment that turns with each is much smaller, or of the other sign. The magnons depend on that choice, and are rough.", "All of one atom's couplings add up to: Co1 +79.6, Co2 +61.7 meV. In such a sum each counts as positive where it favours this order. The model fades them out between 12 and 24 Å, and each sum is of the faded ones, though the chief couplings are given whole. In the model, parallel spins lie 18 meV per spin above this order, with the structure held.", "Cooled in UppASD, the model ends in a spiral or canted state, 0.55 meV per spin below this order. That gain is 1.5% of the cooled state's energy. In that state the Co1–Co2 pairs at 4.20 Å that are opposed in this order have a mean cosine of −0.32, and the Co1–Co1 pairs at 4.21 Å that are parallel in this order have a mean cosine of +0.06.", "In a classical Monte Carlo (UppASD) the cooled state orders at 178 K, against 327 K in mean field. Since that state isn't the collinear order that was calculated, neither of its temperatures is given as a value. Couplings from small turns may not hold so far from the calculated order, so they suggest only that turning some spins would lower it. Moments this small change their size as they turn, which the model leaves out, so the temperatures may be wrong by a factor of two or more. In a ferrimagnet the Curie–Weiss temperature describes only the susceptibility far above the transition, and says little about the transition itself.", "The response is on a k-mesh of 648 points, with a smearing of 0.1 eV.", "A metal's distant couplings converge slowly. In our test on 142 metals of up to 16 atoms, by the force theorem, a k-mesh 1.5 times as fine, with the couplings faded out by 36 Å, changed the mean-field temperature by a median 1%. It changed those stiffnesses and magnon speeds that we would give as values by a median 3%, and one in ten by over 14%, and it reversed the order's stability against small turns in 9 of the metals.", "The remaining notes are on the crystal's structure and ground state.", "The magnetic order is undecided, since the lowest states are too close to rank with confidence."]}, "run_times": {"this_property": ["r²SCAN single point (10 atoms, 96 k-points, spin-polarised, light settings): 16 s on 4 vCPUs (AMD EPYC).", "r²SCAN single point with exchange couplings (10 atoms, 648 k-points, spin-polarised): 14 min on 16 vCPUs (Intel Xeon).", "UppASD, classical Heisenberg Monte Carlo temperature scan with the model's ground state (4 spins and 2,569 couplings per cell, supercells of some thousands of spins): 5.9 min on 4 vCPUs (AMD EPYC).", "Together these used 4.0 vCPU-hours."]}}